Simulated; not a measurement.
{"formula": "Bi4GeTe7", "space_group": "P-3m1", "property": "relaxed structure and ground state", "method": {"name": "PBE", "program": "VASP 6.6.1", "in_general": "The crystal is relaxed with density functional theory in VASP, a plane-wave PAW code, using PBE, a GGA functional, with spin. DFT starts from a learned potential's guess (PET-MAD or PET-OMat) where that lies near the starting structure, and from the starting structure too where the guess goes far. A few collinear magnetic orders are tried wherever a moment survives, and the relaxation keeps the starting symmetry unless such an order lowers it. All this is at 0 K, for perfectly ordered crystals, without zero-point energy, spin–orbit coupling, a Hubbard U or long-range dispersion forces. VASP gives the energies, forces and stresses, and our own optimiser moves the atoms and the cell, with the stress corrected for the finite cutoff.", "caveats": ["Spin–orbit coupling, which is left out, may narrow or close this gap. In our tests on 266 insulators with bismuth, pooled over methods from PBE and r²SCAN to hybrids and G₀W₀, it took 0.45 eV off the gap in the median, and up to 1.7.", "The real crystal has Ge and Bi partly mixed. This is an ordered model of it."]}, "values": {"volume_Å3_per_atom": 34.99, "density_g_per_cm3": 7.13, "formation_energy_eV_per_atom": -0.207, "band_gap_eV": 0.65, "least_direct_gap_eV": 0.65, "magnetic_order": "none"}, "structure": {"cell": {"a": 4.41, "c": 24.923}, "sites": [["Bi", "2d", "1/3", "2/3", 0.1507], ["Bi", "2d", "1/3", "2/3", 0.417], ["Ge", "1a", 0, 0, 0], ["Te", "1b", 0, 0, 0.5], ["Te", "2c", 0, 0, 0.2204], ["Te", "2d", "1/3", "2/3", 0.6527], ["Te", "2d", "1/3", "2/3", 0.9334]], "relaxed_in": "PBE", "starting_structure": "a calculated one from the Materials Project", "before_relaxation": {"space_group": "P-3m1", "cell": {"a": 4.383, "c": 24.914}, "sites": [["Bi", "2d", "1/3", "2/3", 0.1505], ["Bi", "2d", "1/3", "2/3", 0.4173], ["Ge", "1a", 0, 0, 0], ["Te", "1b", 0, 0, 0.5], ["Te", "2c", 0, 0, 0.2199], ["Te", "2d", "1/3", "2/3", 0.652], ["Te", "2d", "1/3", "2/3", 0.9335]]}}, "notes_on_the_results": {"notes": ["Relaxed Bi₄GeTe₇: space group P-3m1, 12 atoms in the primitive cell, 34.99 Å³ per atom, 7.13 g/cm³", "Neighbours: Bi1 and Bi2 have 6 Te at 3.08 to 3.30 Å [BiTe₆ octahedron, angles 84 to 92°]. Ge has 6 Te at 3.04 Å [GeTe₆ octahedron, angles 87 to 93°]. Te1 has 6 Bi at 3.28 Å. Te2 and Te3 have 3 Bi at 3.08 Å. Te4 has 3 Ge at 3.04 Å and 3 Bi at 3.30 Å.", "The strongest bonds, judged by their lengths, form layers, and the shortest contact between those is Te–Te at 4.06 Å.", "Formation energy: −0.207 eV per atom, from rhombohedral Bi (space group R-3m), Ge (space group Fd-3m) and trigonal Te (space group P3_121).", "Magnetism: no moments survive from a start with parallel spins.", "Band gap (PBE): 0.65 eV, direct, at A. Spin–orbit coupling, which is left out, may narrow or close this gap. In our tests on 266 insulators with bismuth, pooled over methods from PBE and r²SCAN to hybrids and G₀W₀, it took 0.45 eV off the gap in the median, and up to 1.7."]}, "run_times": {"this_calculation": ["VASP, PBE single point (12 atoms, 25 k-points, spin-polarised, light settings): 44 s on 16 vCPUs (Intel Xeon).", "The learned potential PET-OMat, finite-difference Hessian to precondition DFT's relaxation, 2 runs (12 atoms): 8 to 9 s each on 4 vCPUs (AMD EPYC).", "VASP, PBE relaxation, 2 runs (12 atoms): 3.5 min (98 k-points, 3 steps) and 3.8 min (27 k-points, 6 steps) on 16 vCPUs (Intel Xeon).", "VASP, PBE single point with band energies (12 atoms, 98 k-points, bands at 41 k-points): 2.6 min on 16 vCPUs (AMD EPYC).", "Together these used 2.9 vCPU-hours."]}}